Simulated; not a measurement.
{"formula": "Ba2ScWO6", "space_group": "R-3m", "property": "band gap", "method": {"name": "HSE06, without phonons or spin–orbit coupling", "program": "dft", "known_error": "In our one test on a magnet of a 4d or 5d metal HSE06's gap was about 2 eV wider than the measured one, and in 44 magnetic insulators of 3d metals it missed by 0.7 eV on average."}, "notes": ["Those differ slightly, which adds to the error of any difference between the runs, and can by itself fail a check.", "Whether the gap is direct is judged in the zone of the magnetic cell, which is twice as large as the crystal's primitive cell and folds its bands.", "Spin–orbit coupling, which is left out, may change this gap.", "An atomic sphere holds only a third to three quarters of a 4d or 5d ion's spin.", "The remaining notes are on the crystal's structure and ground state.", "The gap in r²SCAN+U may be too narrow, but a U on Mo or W can also open a gap in a crystal that is really a metal.", "The magnetic orders were compared without spin–orbit coupling, which is strong on W, and can change which is lowest.", "r²SCAN+U can choose the wrong magnetic order, or give one to a crystal that really has none.", "A U can give moments to a compound with one d electron that really has none, as it does the metal SrVO₃, and VO₂, whose ions really pair.", "With a U, an order of the d orbitals can distort a crystal far more than it really does."], "caution": "Some of these results are doubtful; see the notes after them.", "values": {"band_gap_eV": 0.6, "gap_type": "indirect", "least_direct_gap_eV": 1.18, "band_gap_with_spin_orbit_eV": null, "sizes_of_the_largest_moments_within_atomic_spheres_μB": {"W": 0.41}}, "structure": {"cell": {"a": 5.835, "c": 14.033}, "sites": [["Ba", "6c", 0, 0, 0.2511], ["Sc", "3a", 0, 0, 0], ["W", "3b", 0, 0, 0.5], ["O", "18h", 0.1625, 0.8375, 0.5793]], "relaxed_in": "r²SCAN+U (U = 3 eV on W)", "starting_structure": "a calculated one, made by putting other elements into a structure from the Materials Project or the Crystallography Open Database and relaxing it with the learned potential PET-OMat"}, "ground_state": {"method": "r²SCAN+U", "program": "dft", "energy_above_hull_meV_per_atom": 14, "band_gap_eV": 0.76, "band_gap_with_spin_orbit_eV": 0.66, "magnetic_order": "antiferromagnetic"}, "notes_on_the_results": {"notes": ["HSE06 can hold up moments and open a false gap in a compound of a 4d or 5d metal that is really a metal, as many ruthenates and molybdates are.", "HSE06 with spin–orbit coupling isn't set up here for magnets. The change that the coupling makes in r²SCAN+U would leave a gap of 0.51 eV, but what it does to this partly filled shell there needn't hold in HSE06.", "The remaining notes are on the crystal's structure and ground state.", "The crystal's relaxation began in space group I4/mmm with 10 atoms in the primitive cell, and didn't keep that symmetry.", "The lowest calculated mixture of competing phases rests on the fitted energy of W, with which that metal's compounds are usually off by 0.1 eV for each of its atoms, and seldom by over 0.3. Alloys and other metal-rich compounds of W are left out in r²SCAN+U, and one of them might lower the mixture."]}, "run_times": {"this_property": ["HSE06 single point with band energies (20 atoms, 30 k-points, bands at 9 k-points, spin-polarised): 90 s on 16 vCPUs (AMD EPYC).", "PBEsol+U single point, 2 runs (20 atoms, 12 k-points, spin-polarised): 7 to 10 s each on 4 vCPUs (AMD EPYC).", "PBEsol+U search for the lowest filling of the orbitals (20 atoms, 12 k-points, spin-polarised, light settings): 52 s on 4 vCPUs (AMD EPYC).", "HSE06 single point with band energies (20 atoms, 30 k-points, bands at 9 k-points, spin-polarised): 7.3 min on 16 vCPUs (AMD EPYC).", "Together these used 2.4 vCPU-hours."]}}